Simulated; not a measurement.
{"formula": "V2Ni3Pt", "space_group": "Pmm2", "property": "magnetic ground state among collinear orders", "method": {"name": "r²SCAN", "program": "dft", "known_error": "On metals of V to Ni other than oxides and halides in our tests, it told rightly whether a magnet has a net moment or is an antiferromagnet in 82 of 96, made strong magnets' net moments 14% too large on average, and gave moments to 13 of 22 that have no magnetic order. Its competing phases and elements may have used any of our builds. Put on one zero, their energies agreed within 0.13 meV per atom in nine of ten, but about one magnetic run in fifty ended in another state."}, "notes": ["The moments are spins alone, and a site's is that within a sphere whose radius is about 0.4 of its atom's shortest bond.", "A label such as V1 counts that element's sites, in the structure's order.", "The values with spin–orbit coupling rest on a further run, with no atom moved and the spins started along c. All the others leave it out.", "Plain r²SCAN's moments in the antiferromagnetic metals that we tested were about right where the measured ones are large, but 1 to 2 μB too high where those are about 2 μB or less. Plain r²SCAN also gives moments, small or large, to many metals that have no magnetic order."], "caution": "Some of these results are doubtful; see the notes after them.", "structure": {"cell": {"a": 2.629, "b": 3.52, "c": 7.803}, "sites": [["V", "1a", 0, 0, 0], ["V", "1d", 0.5, 0.5, 0.4752], ["Ni", "1a", 0, 0, 0.3134], ["Ni", "1a", 0, 0, 0.6315], ["Ni", "1d", 0.5, 0.5, 0.1612], ["Pt", "1d", 0.5, 0.5, 0.8195]], "relaxed_in": "r²SCAN", "starting_structure": "a calculated one from the Open Quantum Materials Database"}, "values": {"magnetic_order": "antiferromagnetic", "kind_of_order_is_decided_in_this_method": false, "net_moment_μB_per_formula_unit": 0.0, "site_moments_μB": {"V1": [0.32, -0.32], "V2": [0.35, -0.35], "Ni1": [0.07, -0.07, 0.02, -0.02], "Ni2": [0.07, -0.07, 0.0], "Ni3": [0.07, -0.07, 0.01, -0.01]}, "with_spin_orbit": {"sizes_of_spin_moments_μB": {"V": 0.31}}, "without_it_on_the_same_k_points": {"sizes_of_spin_moments_μB": {"V": 0.31}}, "list_of_orders": [{"order": "the ground state's order (spins opposed in half of the V1–V1 pairs at 2.62 Å)", "energy_meV_per_magnetic_atom": -1.6}, {"order": "parallel spins (0.2 μB on only half of the V)", "energy_meV_per_magnetic_atom": 0}, {"order": "no moments", "energy_meV_per_magnetic_atom": 0.4}]}, "ground_state": {"method": "r²SCAN", "program": "dft", "energy_above_hull_meV_per_atom": 47}, "notes_on_the_results": {"notes": ["By their coarse meshes of k-points, the list's energies can be several meV off.", "The magnetic order is undecided, since the lowest states are too close to rank with confidence. The values are for one of them. Spins are opposed in half of the V1–V1 pairs at 2.63 Å and in half of the V2–V2 pairs at 2.63 Å. DFT often gives a metal weak moments that the real one lacks, so this one's may not be real.", "This is the lowest state found from ten collinear starts. The list's distances and energies, per V, are from rougher runs with fewer k-points, on the structure relaxed from parallel spins. With the two compared states relaxed and with the full k-points, this state lies 2.1 meV per V below parallel spins."]}}